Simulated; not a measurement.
{"formula": "RuIrO4", "space_group": "Cmmm", "property": "electric field gradients and quadrupole couplings", "method": {"name": "r²SCAN", "program": "dft", "known_error": "These runs use the DFT code's usual PAW data, as the ground state did."}, "notes": ["The gradients are for atoms at rest. Vzz is the tensor's principal value of largest size. A coupling is the size of eQVzz/h, for the isotope's tabulated quadrupole moment Q (Stone, IAEA, INDC(NDS)-0833, 2021). A site's number counts its element's sites in the structure's order.", "Spin–orbit coupling is left out, which can move the gradients at and beside Ir. In our tests it moved some heavy elements' by next to nothing, and Bi's in Bi₂Se₃ by over half.", "The gradients are those of the magnetic state, whose order, uneven filling of the orbitals or slight distortion can give a site a gradient or an asymmetry that the structure's symmetry forbids. Where it makes a site's atoms differ, the largest is given. An NQR line leaves out the hyperfine field of that order, which would split it.", "The gradient at Ru depends on how its open d shell is filled, which spin–orbit coupling, left out here, can change. In our tests on four salts of Fe with nearly degenerate d orbitals, the splittings were mostly 1.6 to 3 times too large.", "The remaining notes are on the crystal's structure and ground state.", "Without a U, r²SCAN can turn an insulating oxide or halide with moments into a metal.", "The magnetic orders were compared without spin–orbit coupling, which is strong on Ru, and can change which is lowest.", "r²SCAN can give a metal moments that are too large, or that the real one lacks, and can choose the wrong order."], "caution": "Some of these results are doubtful; see the notes after them.", "values": {"sites": {"Ru": {"Vzz_1e21_V_per_m2": 13.4, "asymmetry": 0.92, "isotope": "101Ru", "quadrupole_coupling_size_MHz": 149, "highest_NQR_line_MHz": 40.0}, "Ir": {"Vzz_1e21_V_per_m2": -14.0, "asymmetry": 0.79, "Vzz_axis": "along c", "isotope": "191Ir", "quadrupole_coupling_size_MHz": 276, "highest_NQR_line_MHz": 152}, "O1": {"Vzz_1e21_V_per_m2": -6.69, "asymmetry": 0.09, "isotope": "17O", "quadrupole_coupling_size_MHz": 4.14, "highest_NQR_line_MHz": 1.24}, "O2": {"Vzz_1e21_V_per_m2": -4.24, "asymmetry": 0.99, "isotope": "17O", "quadrupole_coupling_size_MHz": 2.63, "highest_NQR_line_MHz": 0.696}}}, "structure": {"cell": {"a": 6.344, "b": 6.348, "c": 3.137}, "sites": [["Ru", "2a", 0, 0, 0], ["Ir", "2c", 0.5, 0, 0.5], ["O", "4g", 0.307, 0, 0], ["O", "4j", 0, 0.1919, 0.5]], "relaxed_in": "r²SCAN", "starting_structure": "a calculated one from the Open Quantum Materials Database"}, "ground_state": {"method": "r²SCAN", "program": "dft", "energy_above_hull_meV_per_atom": 0, "magnetic_order": "antiferromagnetic"}, "notes_on_the_results": {"notes": ["By Löwdin's projections in the DFT code, Ir's d orbitals hold 7.02 electrons, and dxy + dx²−y² − (dxz + dyz)/2 − dz² is 0.00, with z along the axis of Vzz. These counts move charge from anions to cations, so they compare only between sites with like neighbours, and to about 0.03 electron. A positive imbalance makes Vzz more positive, but uneven p orbitals, which aren't counted, often outweigh it.", "The gradient at Ir is less sure than the known error says.", "At Ru, O1 and O2, a coarser mesh of k-points may change the gradient by up to a quarter, or by 0.04 × 10²¹ V/m² where it is small.", "Where the asymmetry is near 1, Vzz's sign and axis say little.", "The remaining notes are on the crystal's structure and ground state.", "The crystal's relaxation began in space group P2/m with 6 atoms in the primitive cell, and ended within 0.03 Å of the higher symmetry of space group Cmmm."]}, "run_times": {"this_property": ["r²SCAN single point with electric field gradients (12 atoms, 1,400 k-points, spin-polarised): 62 s on 16 vCPUs (Intel Xeon).", "r²SCAN single point with electric field gradients on a coarser k-mesh as a check (12 atoms, 672 k-points, spin-polarised): 2.9 min on 4 vCPUs (Intel Xeon).", "r²SCAN single point (12 atoms, 672 k-points, spin-polarised): 26 s on 16 vCPUs (AMD EPYC).", "Together these used 35 vCPU-minutes."]}}